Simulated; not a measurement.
{"property": "hyperfine couplings of a paramagnetic defect, as ESR and ENDOR would see them", "host": "rock-salt MgO", "formula": "MgO", "defect": "B on a site of Mg next to F on a site of O", "symbol": "B_Mg–F_O", "charge": -1, "spin_S": "1/2", "method": "Every coupling is calculated by DFT, and not measured, in the plane-wave PAW program VASP 6.6.1 (a patched build), with the tensors as in Szász, Hornos, Marsman and Gali (Phys. Rev. B 88, 075202). Each is under its method's name: the screened hybrid HSE06; DD-PBE0, an unscreened hybrid with a share of 1/ε∞ = 0.333 of exact exchange (with ε∞ from r²SCAN in our DFT code); the meta-GGA r²SCAN; or the GGA PBEsol. With less exact exchange a trapped carrier tends to spread further. The cell has 160 sites, on r²SCAN's lattice from our DFT code, with the Γ point alone, a cutoff of 405 eV and the PAW files B, F, Mg_pv and O. The starting structure and the spin came from an earlier search over sites, shapes and spins, in r²SCAN and HSE06 in our DFT code. HSE06 relaxed it at that spin, aiming at forces under 0.05 eV/Å. Each method was then made self-consistent at that one structure and spin, from HSE06's orbitals. The contact term includes VASP's perturbative term for the core's polarisation at B, F and O, which VASP finds with a GGA's potential in every method. It leaves out the frozen core's polarisation at Mg. The calculation is scalar-relativistic, with no spin–orbit coupling, and so has no g shift and no orbital term. It has no vibrations either. Nuclear spins, moments and abundances are from EasySpin's table, after Stone (IAEA INDC(NDS)-0658 and 0650).", "lab_check": "For nuclei other than transition-metal guests' own, the method passed its check against 73 measured couplings of 45 centres: HSE06's median error in a coupling's size was 7%, with 65 within 30%. DD-PBE0's was 7%, r²SCAN's 10% and PBEsol's 19%. HSE06's median error in 16 measured quadrupole couplings' sizes was 8%, and 58 of 71 centres had the point group of their source's model. Signs weren't checked, and many of the measured values were read from abstracts or from others' tables. Another 8 measured centres have no finished calculation.", "known_error": "In tests in HSE06 on a few centres, the largest coupling of the atom with the most spin changed by up to 7% in a cell twice as large (5 centres, in SiC, AlN, Si₃N₄ and HfO₂), by up to 3% with a higher cutoff and finer grids (9 centres), and by under 1% when relaxed further (10). In the first two of those tests, weaker couplings changed by up to 11% and 6%. All of those were at the Γ point. For five more centres in smaller cells of InGaZnO₄, In₂O₃ and ZnO, three of them at a mean-value point, the higher cutoff and finer grids changed none by over 4%. In narrower gaps the spin reaches further, and the errors are larger: for Se⁺ in Si, in PBEsol, 512 sites on a mesh changed the nearest Si's coupling by about 20%, and a weaker one by over a factor of two. Each PAW file was tested on a few small radicals or free ions, against all-electron X2C in PySCF in the same functional, with the coupling's operator by our own code. Each isotope below has VASP's error in a for the worst test with s-like spin, and for the worst with pure p or d spin, whose a comes from polarisation alone, where there was such a test. Those errors are percentages of the all-electron HSE06 value, and a positive one lies on the side away from zero. With p or d spin, much of r²SCAN's and PBEsol's difference from HSE06 in a is this error in the core's treatment, so b and the atoms' spins compare the functionals more fairly. The field gradients weren't tested in that way. Quadrupole couplings of B, Zn, Ga, Ge and In may be somewhat off. Searching 61 defects again, with three times the random moves, found a lower state at 7 of their 183 stable charges (4%).", "definitions": "Couplings are for H = S·A·I, with the state's whole spin S, and include the sign of the isotope's magnetic moment. The isotropic part a is the contact term. The axial part b is half of the dipolar principal value of largest size, so an axial tensor has a + 2b along its axis and a − b across it. At g = 2, 28.0 MHz splits a line by 1 mT. Vzz is the electric field gradient's principal value of largest size, and η is |Vxx − Vyy|/|Vzz|. In the methods other than HSE06, b and Vzz are from the principal values whose axes lie nearest to HSE06's. An atom's spin is the net spin, in electrons, of all the space that is nearer to it than to any other atom, so a vacancy's is shared among its neighbours. The parts by angular momentum are those within its PAW sphere, which misses much of a diffuse orbital and can take in some of a neighbour's. Places are in Å from the defect's middle. They and the axes are in the Cartesian frame of the primitive cell below. A small v is a vacancy.", "structure_in_HSE06": {"in_words": "One B lies between the sites, with 1 O at 1.41 Å and 3 Mg at 2.25 to 2.50 Å. One F lies 0.55 Å from a 6-fold site of O, with 4 Mg at 1.88 to 2.18 Å. A 6-fold site of Mg is empty, 1.02 Å from the B and 2.55 Å from the F. Those two atoms are 2.55 Å apart.", "atoms_as_element_x_y_z_spin": ["B 0.03 -0.76 0.62 0.64", "F -0.03 0.55 -1.57 0.01", "O 0.03 -2.06 1.16 0.08", "Mg 0.00 0.24 -3.43 0.00", "Mg 0.00 2.43 -1.09 0.00", "Mg -2.07 0.19 -1.06 0.00", "Mg 2.05 0.17 -1.06 0.00", "Mg 0.02 -2.00 -1.26 0.08", "O 0.00 2.47 0.94 0.01", "O 2.28 0.17 0.97 0.02", "O 0.00 0.20 3.27 0.05", "O -2.32 0.20 0.95 0.02", "Mg 2.20 -1.90 0.97 0.00", "Mg -2.19 -1.86 0.97 0.00", "O 0.00 2.37 -3.33 0.00", "O -2.09 0.20 -3.27 0.00", "O 2.09 0.20 -3.26 0.00", "O -2.09 2.31 -1.15 0.00", "Mg 0.00 -1.84 3.15 0.00", "O 2.08 2.30 -1.14 0.00", "Mg 0.00 2.23 2.99 0.00", "Mg 2.03 2.24 0.96 0.00", "Mg -2.03 0.20 2.99 0.00", "Mg -2.04 2.24 0.95 0.00", "Mg 2.03 0.19 3.00 0.00"]}, "spin_on_all_atoms_by_element": {"HSE06": {"B": 0.64, "F": 0.01, "Mg": 0.12, "O": 0.23}, "DD-PBE0": {"B": 0.65, "F": 0.01, "Mg": 0.11, "O": 0.23}, "r²SCAN": {"B": 0.65, "F": 0.01, "Mg": 0.11, "O": 0.23}, "PBEsol": {"B": 0.6, "F": 0.02, "Mg": 0.14, "O": 0.25}}, "isotopes": {"¹¹B": {"I": "3/2", "γ/2π_MHz/T": 13.663, "Q_barn": 0.04059, "natural_abundance_percent": 80.1, "tests_on_radicals": {"with s-like spin": {"all_electron_a_in_HSE06_MHz": 375, "VASP's_error_percent": {"HSE06": 1, "r²SCAN": 2, "PBEsol": 4}}, "with pure p spin": {"all_electron_a_in_HSE06_MHz": -22.0, "VASP's_error_percent": {"HSE06": 99, "r²SCAN": -81, "PBEsol": 5}}, "VASP's_error_in_b_in_HSE06_percent": 2}}, "¹⁹F": {"I": "1/2", "γ/2π_MHz/T": 40.078, "natural_abundance_percent": 100.0, "tests_on_radicals": {"with s-like spin": {"all_electron_a_in_HSE06_MHz": 999, "VASP's_error_percent": {"HSE06": -1, "r²SCAN": 7, "PBEsol": 0}}, "with pure p spin": {"all_electron_a_in_HSE06_MHz": 153, "VASP's_error_percent": {"HSE06": 32, "r²SCAN": 205, "PBEsol": 59}}, "VASP's_error_in_b_in_HSE06_percent": 1}}, "¹⁷O": {"I": "5/2", "γ/2π_MHz/T": -5.774, "Q_barn": -0.0256, "natural_abundance_percent": 0.038, "tests_on_radicals": {"with s-like spin": {"all_electron_a_in_HSE06_MHz": -275, "VASP's_error_percent": {"HSE06": 3, "r²SCAN": 15, "PBEsol": 6}}, "with pure p spin": {"all_electron_a_in_HSE06_MHz": -58.8, "VASP's_error_percent": {"HSE06": 5, "r²SCAN": 69, "PBEsol": 19}}, "VASP's_error_in_b_in_HSE06_percent": 2}}, "²⁵Mg": {"I": "5/2", "γ/2π_MHz/T": -2.608, "Q_barn": 0.199, "natural_abundance_percent": 10.0, "tests_on_radicals": {"with s-like spin": {"all_electron_a_in_HSE06_MHz": -177, "VASP's_error_percent": {"HSE06": 0, "r²SCAN": -6, "PBEsol": 0}}, "VASP's_error_in_b_in_HSE06_percent": 1}}}, "about_the_shells": "No symmetry was imposed on the runs. The approximate point group has those of the crystal's operations that keep the nearby atoms within 0.07 Å (0.2 Å in a flexible network, if its bonds match), and the main spins and their couplings within 15%, in HSE06 or on a mesh if one was run. Spins and tensors are averaged over it, since the supercell and its k-point often have less symmetry than the defect. Where they split like nuclei by more than that, the group found is too low. A shell is the nuclei of one element that lie about as far from the defect's middle and whose principal values match within about 5% of the largest, by symmetry or by chance. Its values are their mean, and its place, neighbours and axis are those of one of them. Only the defect's own atoms, those with the most spin and the most strongly coupled are given, and none that lies nearly as close to the defect's image in the next cell. The values are for one frozen structure, whose spin can be gathered on fewer atoms than ESR finds. A real centre that hops or tunnels between like distortions shows their average, and one on another of the host's sites may differ.", "approximate_point_group": "Cs", "shells": [{"nucleus": "¹¹B", "count": 1, "role": "the defect's own and the one with the most spin in HSE06", "place_Å": "0.03 -0.76 0.62", "neighbours": "1 O at 1.41 Å and 3 Mg at 2.25 to 2.50 Å", "spin_on_each_atom": {"HSE06": 0.641, "DD-PBE0": 0.647, "r²SCAN": 0.645, "PBEsol": 0.596}, "spin_in_its_sphere_in_HSE06": {"s": 0.056, "p": 0.31}, "isotropic_a_MHz": {"HSE06": 228, "DD-PBE0": 232, "r²SCAN": 274, "PBEsol": 193}, "core's_part_of_a_in_HSE06_MHz": -53.1, "axial_b_MHz": {"HSE06": 42.7, "DD-PBE0": 43.1, "r²SCAN": 44.3, "PBEsol": 38.8}, "principal_values_in_HSE06_MHz": [313, 188, 182], "axis_of_b_in_HSE06": "0.00 0.60 0.80", "quadrupole_coupling_eQVzz/h_MHz": {"HSE06": 4.12, "DD-PBE0": 4.19, "r²SCAN": 4.09, "PBEsol": 3.75}, "η_in_HSE06": 0.24}, {"nucleus": "¹⁹F", "count": 1, "role": "the defect's own", "place_Å": "-0.03 0.55 -1.57", "from_the_nearest_atom_with_the_most_spin_Å": 2.55, "neighbours": "4 Mg at 1.88 to 2.18 Å", "spin_on_each_atom": {"HSE06": 0.013, "DD-PBE0": 0.012, "r²SCAN": 0.012, "PBEsol": 0.017}, "spin_in_its_sphere_in_HSE06": {"s": 0.001, "p": 0.005}, "isotropic_a_MHz": {"HSE06": 56.8, "DD-PBE0": 49.6, "r²SCAN": 50.4, "PBEsol": 61.3}, "core's_part_of_a_in_HSE06_MHz": -7.38, "axial_b_MHz": {"HSE06": 16.5, "DD-PBE0": 16.4, "r²SCAN": 17.3, "PBEsol": 18.9}, "principal_values_in_HSE06_MHz": [89.7, 43.0, 37.7], "axis_of_b_in_HSE06": "0.00 0.99 -0.11"}, {"nucleus": "¹⁷O", "count": 1, "place_Å": "0.00 0.20 3.27", "from_the_nearest_atom_with_the_most_spin_Å": 2.82, "neighbours": "5 Mg at 1.95 to 2.05 Å", "spin_on_each_atom": {"HSE06": 0.05, "DD-PBE0": 0.05, "r²SCAN": 0.051, "PBEsol": 0.051}, "spin_in_its_sphere_in_HSE06": {"s": 0.005, "p": 0.025}, "isotropic_a_MHz": {"HSE06": -49.0, "DD-PBE0": -49.0, "r²SCAN": -52.9, "PBEsol": -57.9}, "core's_part_of_a_in_HSE06_MHz": 3.62, "axial_b_MHz": {"HSE06": -5.53, "DD-PBE0": -5.59, "r²SCAN": -5.94, "PBEsol": -5.31}, "principal_values_in_HSE06_MHz": [-60.1, -43.6, -43.4], "axis_of_b_in_HSE06": "0.00 0.20 0.98", "quadrupole_coupling_eQVzz/h_MHz": {"HSE06": 1.89, "DD-PBE0": 1.91, "r²SCAN": 1.85, "PBEsol": 1.69}, "η_in_HSE06": 0.04}, {"nucleus": "²⁵Mg", "count": 1, "place_Å": "0.02 -2.00 -1.26", "from_the_nearest_atom_with_the_most_spin_Å": 2.25, "neighbours": "5 O at 2.02 to 2.42 Å and 1 B at 2.25 Å", "spin_on_each_atom": {"HSE06": 0.083, "DD-PBE0": 0.083, "r²SCAN": 0.084, "PBEsol": 0.08}, "spin_in_its_sphere_in_HSE06": {"s": 0.021, "p": 0.014, "d": 0.005}, "isotropic_a_MHz": {"HSE06": -49.7, "DD-PBE0": -49.2, "r²SCAN": -48.0, "PBEsol": -46.7}, "axial_b_MHz": {"HSE06": -2.38, "DD-PBE0": -2.41, "r²SCAN": -2.49, "PBEsol": -2.27}, "principal_values_in_HSE06_MHz": [-54.5, -47.3, -47.3], "axis_of_b_in_HSE06": "0.00 0.78 0.63", "quadrupole_coupling_eQVzz/h_MHz": {"HSE06": -11.4, "DD-PBE0": -11.6, "r²SCAN": -11.5, "PBEsol": -10.4}, "η_in_HSE06": 0.44}, {"nucleus": "¹⁷O", "count": 1, "place_Å": "0.03 -2.06 1.16", "from_the_nearest_atom_with_the_most_spin_Å": 1.41, "neighbours": "1 B at 1.41 Å and 5 Mg at 2.01 to 2.42 Å", "spin_on_each_atom": {"HSE06": 0.085, "DD-PBE0": 0.084, "r²SCAN": 0.086, "PBEsol": 0.084}, "spin_in_its_sphere_in_HSE06": {"s": 0.002, "p": 0.058}, "isotropic_a_MHz": {"HSE06": -13.3, "DD-PBE0": -15.2, "r²SCAN": -24.9, "PBEsol": -4.83}, "core's_part_of_a_in_HSE06_MHz": 11.6, "axial_b_MHz": {"HSE06": -15.1, "DD-PBE0": -15.2, "r²SCAN": -14.7, "PBEsol": -14.6}, "principal_values_in_HSE06_MHz": [-43.6, 2.64, 0.99], "axis_of_b_in_HSE06": "0.00 0.52 0.86", "quadrupole_coupling_eQVzz/h_MHz": {"HSE06": 3.24, "DD-PBE0": 3.28, "r²SCAN": 3.2, "PBEsol": 2.99}, "η_in_HSE06": 0.23}, {"nucleus": "¹⁷O", "count": 2, "place_Å": "-2.32 0.20 0.95", "from_the_nearest_atom_with_the_most_spin_Å": 2.56, "neighbours": "5 Mg at 1.95 to 2.06 Å", "spin_on_each_atom": {"HSE06": 0.025, "DD-PBE0": 0.025, "r²SCAN": 0.025, "PBEsol": 0.024}, "spin_in_its_sphere_in_HSE06": {"s": 0.002, "p": 0.013}, "isotropic_a_MHz": {"HSE06": -19.7, "DD-PBE0": -19.6, "r²SCAN": -20.5, "PBEsol": -23.3}, "core's_part_of_a_in_HSE06_MHz": 2.05, "axial_b_MHz": {"HSE06": -3.21, "DD-PBE0": -3.26, "r²SCAN": -3.42, "PBEsol": -2.76}, "principal_values_in_HSE06_MHz": [-26.1, -16.6, -16.4], "axis_of_b_in_HSE06": "0.95 -0.09 0.30", "quadrupole_coupling_eQVzz/h_MHz": {"HSE06": 1.44, "DD-PBE0": 1.49, "r²SCAN": 1.34, "PBEsol": 1.2}, "η_in_HSE06": 0.41}, {"nucleus": "¹⁷O", "count": 2, "place_Å": "-2.11 -1.91 -1.16", "from_the_nearest_atom_with_the_most_spin_Å": 3.02, "neighbours": "6 Mg at 2.09 to 2.13 Å", "spin_on_each_atom": {"HSE06": 0.012, "DD-PBE0": 0.012, "r²SCAN": 0.012, "PBEsol": 0.013}, "spin_in_its_sphere_in_HSE06": {"s": 0.002, "p": 0.006}, "isotropic_a_MHz": {"HSE06": -15.7, "DD-PBE0": -15.4, "r²SCAN": -15.9, "PBEsol": -11.2}, "core's_part_of_a_in_HSE06_MHz": 0.94, "axial_b_MHz": {"HSE06": -1.65, "DD-PBE0": -1.66, "r²SCAN": -1.64, "PBEsol": -1.8}, "principal_values_in_HSE06_MHz": [-19.0, -14.0, -14.0], "axis_of_b_in_HSE06": "0.85 0.47 0.23", "quadrupole_coupling_eQVzz/h_MHz": {"HSE06": 0.35, "DD-PBE0": 0.36, "r²SCAN": 0.34, "PBEsol": 0.29}, "η_in_HSE06": 0.83}, {"nucleus": "¹⁷O", "count": 1, "place_Å": "0.00 2.47 0.94", "from_the_nearest_atom_with_the_most_spin_Å": 3.24, "neighbours": "5 Mg at 1.98 to 2.06 Å", "spin_on_each_atom": {"HSE06": 0.014, "DD-PBE0": 0.013, "r²SCAN": 0.013, "PBEsol": 0.014}, "spin_in_its_sphere_in_HSE06": {"s": 0.001, "p": 0.005}, "isotropic_a_MHz": {"HSE06": -8.78, "DD-PBE0": -8.59, "r²SCAN": -9.31, "PBEsol": -13.4}, "core's_part_of_a_in_HSE06_MHz": 0.76, "axial_b_MHz": {"HSE06": -1.34, "DD-PBE0": -1.36, "r²SCAN": -1.46, "PBEsol": -1.2}, "principal_values_in_HSE06_MHz": [-11.5, -7.46, -7.42], "axis_of_b_in_HSE06": "0.00 1.00 -0.07", "quadrupole_coupling_eQVzz/h_MHz": {"HSE06": 1.53, "DD-PBE0": 1.53, "r²SCAN": 1.47, "PBEsol": 1.43}, "η_in_HSE06": 0.12}], "agreement_between_methods": {"about": "Each is against HSE06. The overlap is 1 − Σ|s − s′|/Σ(|s| + |s′|) over all atoms, and is 1 where their spins are the same. The counts and the mean are over the shells above that have a principal value of 5 MHz or more in HSE06, and the mean is of the changes' sizes, in the principal value whose axis lies nearest to that of HSE06's largest.", "DD-PBE0": {"overlap_of_the_atoms'_spins": 0.99, "shells_with_the_same_sign_of_a": "8 of 8", "same_strongest_shell": true, "mean_change_in_the_largest_principal_value_percent": 2}, "r²SCAN": {"overlap_of_the_atoms'_spins": 0.99, "shells_with_the_same_sign_of_a": "8 of 8", "same_strongest_shell": true, "mean_change_in_the_largest_principal_value_percent": 9}, "PBEsol": {"overlap_of_the_atoms'_spins": 0.95, "shells_with_the_same_sign_of_a": "8 of 8", "same_strongest_shell": true, "mean_change_in_the_largest_principal_value_percent": 17}}, "host_crystal": {"space_group": "Fm-3m", "primitive_cell_Å": ["2.1019 -2.1019 0.0000", "-2.1019 0.0000 -2.1019", "2.1019 2.1019 0.0000"], "supercell_matrix": [[1, 4, 5], [-1, -2, 3], [3, -2, -1]], "nearest_image_Å": 12.6}, "run_times": ["a rough start in PBEsol or PBEsol+U, an HSE06 relaxation, and the couplings in HSE06 and then in the three other methods, in VASP (160 atoms): 4,518 s on 16 vCPUs (Intel Xeon)."]}